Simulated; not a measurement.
{"title": "The resistivity that dilute Ar adds to Ta", "method": "Plane-wave PAW DFT in our DFT code, at 570 eV with a Fermi–Dirac smearing of 0.1 eV. In a small cell of 64 sites, r²SCAN relaxed each defect from one or more shaken starts with no symmetry, and the lowest end was searched for lower electronic and magnetic states in each functional but LAK, which is run without spin, and only where r²SCAN finds no moment. A moment that gains under 0.01 eV is dropped. That form, and up to two within 0.2 eV of it, were then relaxed with their symmetry held in a large cell of 216 sites at the crystal's own lattice, which chose between them. The resistivity is that of a lone defect in the infinite metal, to all orders in the large cell's self-consistent potential (on 3×3×3 k-points), and is averaged over its equivalent sites and orientations. One at.% is one defect for each 100 of the crystal's atoms. PBEsol, RPBE and LAK take the same structure, scaled to their own volume of the crystal. It's the cold, dilute limit, with no phonons, clusters or Kondo effect, and with no spin–orbit coupling unless that is named.", "our tests": "In our r²SCAN tests on about ten symmetric defects in six good metals, a denser mesh or a smearing of 0.04 eV changed the resistivity by at most 2%, and a cell of half the size by at most 4% (or 5% for one very weak scatterer). On 28 impurities' places, about twice as many fresh starts of the same kinds found nothing lower by more than about 0.01 eV, but other kinds of start often did. The functionals' spread is no bound on the error. Where H, B, C, N, O, F, P, S, Cl or Ar stands for a host atom, it was also searched from farther off that site. That found a lower form or pair at about one site in five, as their records say. Other guests had that search only in a few roomy hosts. About 600 of the searched sites also had a wider search in VASP, which led to a still lower form or pair at about 4% of them, so some of the rest probably have one too.", "lab check": "This method passed its lab check on elemental metals. The main method differed from the measured residual resistivities of 67 solutes and vacancies, in 12 elemental metals, by 30% on average, where our limit for passing is 35%. The 6 vacancies were off by a factor of 1.6 on average (5 too high), and the 12 solutes in cobalt by a factor of 1.6 on average (11 too low). The worst was a magnetic solute, too low by a factor of 4.9 in r²SCAN, but within a quarter in three other functionals. The main method differed from 6 less certain values, among them Ru's only two, by a factor of 2.3 on average. We found no measurement for Rh, Ir or a compound.", "host": {"formula": "Ta", "structure": "bcc", "space group": "Im-3m (229)", "a, b and c in r²SCAN, Å": [3.305, 3.305, 3.305]}, "defects": [{"defect": "Ar bound to a vacancy on the Ta site", "the added resistivity in the dilute limit, in µΩ·cm per at.%, as a mean over directions": {"r²SCAN": 7.64, "PBEsol": 6.99, "RPBE": 7.56, "LAK": 8.94}, "the methods' range, as % of their mean": 25, "that resistivity from the small cell, in r²SCAN": {"relaxed": 7.41, "with the host's atoms left on their sites": 6.61, "relaxed, with spin–orbit coupling": 7.53}, "the relaxed defect, in r²SCAN": {"nearest atoms' distances from it, Å (and those of their sites in the perfect crystal)": ["4 Ta at 2.65 (2.54)", "1 Ta at 2.75 (2.65)", "4 Ta at 3.28 (3.29)"], "largest move of a host atom, Å": 0.11, "distance from the site's middle, Å": 0.66, "swelling of the crystal at a fixed number of sites, Å³, from the stress": 4.9, "Bader charge, e": -0.36}, "search": {"starts": 2, "of which ended in this form": 2}}], "series": ["The resistivity of Ar in place of an atom in conductors for wiring", "The resistivity of foreign atoms on the Ta site of Ta"], "structures, in r²SCAN": {"crystal": {"primitive vectors, Å": [[-1.6527, 1.6527, 1.6527], [1.6527, -1.6527, 1.6527], [1.6527, 1.6527, -1.6527]], "atoms, Å": ["Ta 0 0 0"], "supercell, in primitive vectors": [[6, 0, 0], [0, 6, 0], [0, 0, 6]]}, "Ar bound to a vacancy on the Ta site": {"place in the crystal, Å": [0.0, 0.0, 0.0], "nearest atoms, from there": ["Ar 0 0.66 0", "Ta -1.637 -1.662 1.637", "Ta 1.637 -1.662 1.637", "Ta 1.637 -1.662 -1.637", "Ta -1.637 -1.662 -1.637", "Ta 1.733 1.667 -1.733", "Ta -1.733 1.667 -1.733", "Ta -1.733 1.667 1.733", "Ta 1.733 1.667 1.733", "Ta 0 -3.378 0", "Ta 3.392 -0.014 0", "Ta -3.392 -0.014 0", "Ta 0 -0.014 3.392", "Ta 0 -0.014 -3.392", "Ta 0 3.406 0", "Ta 0 -3.292 3.29", "Ta 0 -3.292 -3.29", "Ta 3.29 -3.292 0", "Ta -3.29 -3.292 0", "Ta 0 3.293 -3.306", "Ta 3.306 3.293 0", "Ta -3.306 3.293 0", "Ta 0 3.293 3.306", "Ta -3.302 -0.005 3.302", "Ta 3.302 -0.005 3.302", "Ta 3.302 -0.005 -3.302", "Ta -3.302 -0.005 -3.302"]}}, "run_times": ["r²SCAN relaxation of the perfect crystal in our DFT code (1 atoms): 8 s on 8 vCPUs (AMD EPYC).", "r²SCAN relaxations from several starts, without symmetry, in our DFT code (64 atoms): 1,983 s on 16 vCPUs (Intel Xeon 6975P-C).", "r²SCAN search for lower electronic states in our DFT code, in which at least one calculation stopped for want of memory: 1,038 s on 16 vCPUs (Intel Xeon).", "r²SCAN search for lower electronic states in our DFT code (64 atoms): 931 s on 32 vCPUs (Intel Xeon).", "PBEsol stresses of the perfect crystal, for its volume, in our DFT code (1 atoms): 8 s on 8 vCPUs (AMD EPYC).", "PBEsol search for lower electronic states in our DFT code (64 atoms): 889 s on 16 vCPUs (AMD EPYC 9755).", "RPBE stresses of the perfect crystal, for its volume, in our DFT code (1 atoms): 8 s on 8 vCPUs (AMD EPYC).", "RPBE search for lower electronic states in our DFT code (64 atoms): 425 s on 16 vCPUs (AMD EPYC).", "r²SCAN relaxation in our DFT code, in which at least one calculation stopped for want of memory: 217 s on 16 vCPUs (Intel Xeon).", "r²SCAN relaxation in our DFT code (216 atoms): 53 s on one H100.", "r²SCAN residual resistivity in our DFT code, in which at least one calculation stopped for want of memory: 123 s on 16 vCPUs (AMD EPYC).", "r²SCAN residual resistivity in our DFT code (216 atoms): 44 s on one H100.", "PBEsol residual resistivity in our DFT code, in which at least one calculation stopped for want of memory: 183 s on 16 vCPUs (Intel Xeon).", "PBEsol residual resistivity in our DFT code (216 atoms): 40 s on one H100.", "RPBE residual resistivity in our DFT code, in which at least one calculation stopped for want of memory: 227 s on 16 vCPUs (AMD EPYC 9755).", "RPBE residual resistivity in our DFT code (216 atoms): 36 s on one H100.", "LAK stresses of the perfect crystal, for its volume, in our DFT code (1 atoms): 8 s on 8 vCPUs (AMD EPYC).", "LAK residual resistivity in our DFT code, in which at least one calculation stopped for want of memory: 333 s on 16 vCPUs (Intel Xeon).", "LAK residual resistivity in our DFT code (216 atoms): 47 s on one H100.", "r²SCAN residual resistivity in our DFT code, 2 runs (64 atoms): 256 to 259 s each on 16 vCPUs (Intel Xeon 6975P-C).", "r²SCAN+SOC residual resistivity in our DFT code, in which at least one calculation stopped for want of memory: 213 s on 16 vCPUs (Intel Xeon 6975P-C).", "r²SCAN+SOC residual resistivity in our DFT code (64 atoms): 35 s on one H100.", "r²SCAN single point on the perfect supercell in our DFT code, 2 runs (64 to 216 atoms): 75 to 133 s each on 16 vCPUs (AMD EPYC, Intel Xeon).", "PBEsol single point on the perfect supercell in our DFT code (216 atoms): 105 s on 16 vCPUs (AMD EPYC).", "RPBE single point on the perfect supercell in our DFT code (216 atoms): 124 s on 16 vCPUs (AMD EPYC).", "r²SCAN stresses of the perfect crystal, for its volume, in our DFT code (1 atoms): 9 s on 8 vCPUs (AMD EPYC)."]}